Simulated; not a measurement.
{"formula": "Cu5Ag", "space_group": "Cmmm", "property": "electric field gradients and quadrupole couplings", "method": {"name": "r²SCAN", "program": "dft", "known_error": "In our tests on 74 crystals, 83 quadrupole couplings of various elements lay typically 10% from the measured ones, and within 25% four times in five, though small ones can be far off."}, "notes": ["The gradients are for atoms at rest. Vzz is the tensor's principal value of largest size. A coupling is the size of eQVzz/h, for the isotope's tabulated quadrupole moment Q (Stone, IAEA, INDC(NDS)-0833, 2021). A site's number counts its element's sites in the structure's order."], "caution": "Some of these results are doubtful; see the notes after them.", "structure": {"cell": {"a": 3.687, "b": 10.983, "c": 3.687}, "sites": [["Cu", "2a", 0, 0, 0], ["Cu", "4i", 0, 0.3276, 0], ["Cu", "4j", 0, 0.1725, 0.5], ["Ag", "2c", 0.5, 0, 0.5]], "relaxed_in": "r²SCAN", "starting_structure": "a calculated one from the Open Quantum Materials Database"}, "values": {"sites": {"Cu1": {"Vzz_1e21_V_per_m2": 0.75, "asymmetry": 0.07, "Vzz_axis": "along b", "isotope": "63Cu", "quadrupole_coupling_size_MHz": 3.98, "highest_NQR_line_MHz": 1.99}, "Cu2": {"Vzz_1e21_V_per_m2": 0.25, "asymmetry": 0.32, "Vzz_axis": "along a", "isotope": "63Cu", "quadrupole_coupling_size_MHz": 1.3, "highest_NQR_line_MHz": 0.662}, "Cu3": {"Vzz_1e21_V_per_m2": 0.17, "asymmetry": 0.1, "Vzz_axis": "along c", "isotope": "63Cu", "quadrupole_coupling_size_MHz": 0.895, "highest_NQR_line_MHz": 0.448}, "Ag": {"Vzz_1e21_V_per_m2": null}}}, "ground_state": {"method": "r²SCAN", "program": "dft", "energy_above_hull_meV_per_atom": 72, "magnetic_order": "none"}, "notes_on_the_results": {"notes": ["In 10²¹ V/m², Vzz comes out as −0.04 (asymmetry 0.25) at Ag. That isn't given as a value, since it changes much with the k-points.", "At Cu2, a coarser mesh of k-points changes the gradient by 6%.", "At Cu3, a coarser mesh of k-points changes the gradient by 14%.", "By Löwdin's projections, Cu1's d orbitals hold 9.82 electrons, and dxy + dx²−y² − (dxz + dyz)/2 − dz² is 0.00, with z along the axis of Vzz; Cu2's d orbitals hold 9.81 electrons, and dxy + dx²−y² − (dxz + dyz)/2 − dz² is 0.00, with z along the axis of Vzz; Cu3's d orbitals hold 9.81 electrons, and dxy + dx²−y² − (dxz + dyz)/2 − dz² is 0.00, with z along the axis of Vzz. These counts move charge from anions to cations, so they compare only between sites with like neighbours, and to about 0.03 electron. A positive imbalance makes Vzz more positive, but uneven p orbitals, which aren't counted, often outweigh it."]}, "run_times": {"this_property": ["r²SCAN single point with electric field gradients (6 atoms, 5,346 k-points): 37 s on 16 vCPUs (Intel Xeon).", "r²SCAN single point with electric field gradients (6 atoms, 2,304 k-points): 54 s on 4 vCPUs (Intel Xeon).", "r²SCAN single point (6 atoms, 1,200 k-points): 46 s on 4 vCPUs (Intel Xeon).", "Together these used 17 vCPU-minutes."]}}